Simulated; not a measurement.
{"step": "HCN* → CN* + H*", "face": "CoAl(110)", "about": "Part of a network of reactions for the thermal atomic layer deposition of CoAl on itself. The slab was cut from the crystal at rev-vdW-DF2's lattice (a = 2.839 Å), and is 6.2 Å thick, with its lowest 50% of atoms held and Al and Co outermost. It's the face that NiAl and RhAl have lowest in rev-vdW-DF2, and its surface energy is 5% above that of CoAl's own lowest, (210), at the middle of the film's range of chemical potentials. In rev-vdW-DF2's tests of this slab with Cl, CO and an adatom, a finer k-mesh than the energies' moved an energy of adsorption by up to 0.02 eV (0.8%), a wider cell (where the site was the same) by 0.006 eV (0.3%), and more held layers by 0.04 eV (1.9%), where the percentages are of those energies' mean size. The clean slab has no moment in rev-vdW-DF2, but r²SCAN+rVV10 has a magnetic state that is 41 meV an atom lower, which isn't used.", "method": "Plane-wave PAW DFT in our DFT code. rev-vdW-DF2 made the structures and vibrations, from starts that learned potentials proposed, and r²SCAN+rVV10, optB88-vdW and RPBE are single points on those structures. optB88-vdW is close kin to rev-vdW-DF2, so their agreement shows little, and RPBE has no dispersion, so it binds large fragments too weakly. A star marks what is adsorbed. Each fragment is alone in its cell on a clean face, where a film that grows is crowded and rough. Energies are electronic, with no zero-point energy unless they say so. The slab is Al32Co32, with its lowest 32 atoms held, in a cell of 0.91 nm² by 22.5 Å, with a dipole correction. Its k-mesh is 2×2 shifted for structures and 3×3 shifted for energies, which are extrapolated from a Gaussian smearing of 0.2 eV. Each energy had a search for lower electronic states. rev-vdW-DF2's also tested for a magnet, and the other methods have spin only where it found one. Wavenumbers are with the slab held still, so by the reduced mass the stretch of a bond to one of its atoms is too low, by up to about half where that atom is much the lighter. Reactants and products are each at their lowest found, and apart, from runs that aren't among those timed here. Free molecules and solids were relaxed in rev-vdW-DF2 too, in cells and meshes of their own, and each method has one cutoff for them and the slab. Atoms count as bonded within 1.22 times the sum of their covalent radii plus 0.1 Å, and hollows of different stacking aren't told apart.", "search": "The learned potential PET-MAD began 18 scans and 40 guesses with the bonds half made, and refined the lowest, which it also tried at 24 other places. Another learned potential climbed from 32 copies of the lowest tops. DFT tried 3 of the lowest paths, and a lower one may exist. Moves between sites and conformers are taken to be faster than the step. One calculator jumped between all these structures, which is the likely cause of any warning on its trajectory's energy.", "known_errors": ["Against 15 barriers of small molecules on Ru, Rh, Ir and NiAl, derived from measurements (three are those of functionals that match molecular beams, one of them RPBE), the mean absolute error was 0.41 eV (46% of the mean size) in rev-vdW-DF2, 0.50 (55%) in r²SCAN+rVV10, 0.35 (39%) in optB88-vdW and 0.16 (18%) in RPBE. On average rev-vdW-DF2 put the 7 from the gas 0.56 eV (77%) too low, the 5 splittings on the surface 0.29 eV (31%) too low and the 3 recombinations 0.28 eV (22%) too high. In rev-vdW-DF2, 29 differences between them of over 0.2 eV (0.87 on average) were 58% off, and 86% had the right sign. So rev-vdW-DF2 missed our pass mark (0.2 eV and 25%, with differences under 50% off and 85% right in sign). RPBE met it. Trends between faces are barely tested. No measured case had a halogen, a precursor or a large ligand, or was on Mo or a silicide.", "A random 162 steps were searched again on PET-MAD alone, about three times as hard and from another seed. In rev-vdW-DF2 its top was over 0.1 eV lower (about 14% of a typical barrier) in 24, and that much higher in 11. Only 10 of the lower ones were converged saddles that lead to the products, and those were at most 0.5 eV lower.", "As a test of the program alone, VASP made r²SCAN+rVV10 single points on the same structures for 1099 steps of smaller fragments without spin. Its barriers differed from our DFT code's by a mean 0.004 eV (0.6% of their mean size), and by at most 0.03."], "outcome": "The top is a saddle that was converged on DFT's forces, with a negative curvature along its mode. DFT relaxations from its two sides gave the structures before and after it. Those could stop at 0.05 eV/Å, so either may be a shelf and no true minimum.", "top_above_the_reactants_eV": {"rev-vdW-DF2": 0.97, "r²SCAN+rVV10": 1.04, "optB88-vdW": 1.01, "RPBE": 0.88, "range": "0.16 eV, 16% of their mean size (0.07 eV without RPBE)"}, "top_above_the_free_molecule_eV": {"rev-vdW-DF2": -1.32, "r²SCAN+rVV10": -1.63, "optB88-vdW": -1.16, "RPBE": -0.59, "range": "1.04 eV, 89% of their mean size (0.47 eV without RPBE)", "signs": "agree"}, "reaction_energy_eV": {"rev-vdW-DF2": -0.03, "r²SCAN+rVV10": -0.03, "optB88-vdW": -0.02, "RPBE": -0.11, "range": "0.09 eV, of values near zero (0.01 eV without RPBE)", "signs": "too near zero to tell"}, "rates": {"about": "By transition-state theory, at kT/h over the highest in free energy of the top and the two sides, with no tunnelling, diffusion or count of equivalent paths. Where two fragments meet, a constant is per site, and is to be multiplied by both coverages. The adsorbate's atoms vibrate harmonically on a rigid slab, with imaginary modes and those under 50 cm⁻¹ raised to that, which understates the entropy of what is loosely bound.", "°C": [200, 300, 400], "forward": {"rev-vdW-DF2_zero_point_change_to_the_top_eV": -0.15, "rev-vdW-DF2_prefactor_over_the_top_at_300_°C_per_s": "2.8e+13", "log10_rate_constant_per_s": {"rev-vdW-DF2": [4.6, 6.2, 7.4], "r²SCAN+rVV10": [3.9, 5.7, 6.9], "optB88-vdW": [4.2, 5.9, 7.1], "RPBE": [5.6, 7.0, 8.1], "range": [1.7, 1.3, 1.2], "range_without_RPBE": [0.7, 0.5, 0.5]}}, "backward": {"rev-vdW-DF2_zero_point_change_to_the_top_eV": -0.02, "rev-vdW-DF2_prefactor_over_the_top_at_300_°C_per_s": "9.4e+12", "log10_rate_constant_per_s": {"rev-vdW-DF2": [2.5, 4.3, 5.7], "r²SCAN+rVV10": [1.7, 3.7, 5.1], "optB88-vdW": [2.2, 4.1, 5.4], "RPBE": [2.5, 4.4, 5.7], "range": [0.8, 0.7, 0.6], "range_without_RPBE": [0.8, 0.6, 0.6]}}, "from_the_gas": {"about": "Of an ideal gas that is trapped at every collision, and then either leaves or takes this step, on 15 sites a nm².", "collisions_per_site_and_s_at_10_Pa": [16000.0, 14000.0, 13000.0], "log10_chance_per_collision": {"rev-vdW-DF2": [0.0, 0.0, 0.0], "r²SCAN+rVV10": [0.0, 0.0, 0.0], "optB88-vdW": [0.0, 0.0, 0.0], "RPBE": [0.0, 0.0, 0.0], "range": [0.0, 0.0, 0.0], "range_without_RPBE": [0.0, 0.0, 0.0]}}}, "in_rev-vdW-DF2": {"apart": {"HCN*": "C to 1 Al and 2 Co; N to 1 Al and 2 Co", "CN*": "C to 1 Al and 2 Co; N to 1 Al and 1 Co", "H*": "H to 2 Co"}, "along_the_path": {"before": {"eV_against_the_top_on_the_structures_mesh": -0.35, "parting_C1–H2_Å": 1.11, "bonded": "C to 1 Al and 2 Co; N to 2 Al and 1 Co"}, "top": {"eV_against_the_top_on_the_structures_mesh": 0.0, "parting_C1–H2_Å": 1.41, "bonded": "C to 1 Al and 2 Co; H to 1 Co; N to 1 Al and 1 Co"}, "after": {"eV_against_the_top_on_the_structures_mesh": -0.85, "parting_C1–H2_Å": 2.75, "bonded": "C to 1 Al and 2 Co; H to 2 Co; N to 1 Al and 1 Co"}}, "at_the_top": {"bonds_to_the_slab_Å": {"C1–Co(s)": [1.78, 2.02], "C1–Al(s)": [2.19], "H2–Co(s)": [1.57], "N3–Co(s)": [2.21], "N3–Al(s)": [2.24]}, "own_bonds_Å": {"C1–N3": 1.24}, "bader_charge_e": -1.04, "bader_charges_e": {"C1": 0.18, "H2": 0.01, "N3": -1.24}, "work_function_eV": {"clean": 5.0, "with_it": 5.07}, "d_band_centre_of_the_bonded_atoms_when_clean_eV": -0.72, "largest_move_of_a_slab_atom_Å": 0.16, "wavenumbers_cm-1": "549i 147 226 328 395 402 571 1655 1782", "structure_Å": "C1 0.00 0.00 1.14; H2 1.06 0.86 1.50; N3 -1.03 -0.37 1.73; Al(s) -1.62 0.94 0.01; Co(s) 1.03 0.80 -0.07; Co(s) -0.55 -1.47 -0.13"}}, "notes": ["No barrier was sought between the gas and its adsorbed state."], "run_times": ["a search for a fragment's poses with the learned potential PET-MAD (67 atoms): 113 s on 16 vCPUs (AMD EPYC).", "a search for a step's saddles with the learned potential PET-MAD (67 atoms): 595 s on 16 vCPUs (Intel Xeon).", "rev-vdW-DF2 search for a saddle and its ends in our DFT code, with the learned potential PET-MAD choosing the steps, 2 runs (67 atoms): 422 to 498 s each on 16 vCPUs (AMD EPYC).", "rev-vdW-DF2 relaxation of a slab in our DFT code (64 atoms): 17 s on 16 vCPUs (AMD EPYC).", "rev-vdW-DF2 single point on a slab in our DFT code, with a search for lower electronic states, 3 runs (64 to 67 atoms): 11 to 430 s each on 16 vCPUs (AMD EPYC).", "r²SCAN+rVV10 single point on a slab in our DFT code, with a search for lower electronic states, 2 runs (64 to 67 atoms): 62 to 122 s each on 16 vCPUs (AMD EPYC).", "optB88-vdW single point on a slab in our DFT code, with a search for lower electronic states, 2 runs (64 to 67 atoms): 23 to 44 s each on 16 vCPUs (AMD EPYC).", "RPBE single point on a slab in our DFT code, with a search for lower electronic states, 2 runs (64 to 67 atoms): 15 to 28 s each on 16 vCPUs (AMD EPYC).", "searches for saddles and their ends with a learned potential, and not DFT (67 atoms): 14 s on one shared H100.", "rev-vdW-DF2 force constants of an adsorbate by finite differences in our DFT code (67 atoms): 250 s on 16 vCPUs (AMD EPYC)."]}